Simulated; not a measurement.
{"formula": "LaVOTe2", "space_group": "C2/m", "property": "electric field gradients and quadrupole couplings", "method": {"name": "r²SCAN", "program": "dft", "known_error": "In our tests on 74 crystals, none a known magnet or with a U, 83 quadrupole couplings lay typically 10% from the measured ones, but small ones can be far off, and in four salts with nearly degenerate d orbitals Fe's Mössbauer splittings were mostly 1.6 to 3 times too large."}, "notes": ["The gradients are for atoms at rest. Vzz is the tensor's principal value of largest size. A coupling is the size of eQVzz/h, for the isotope's tabulated quadrupole moment Q (Stone, IAEA, INDC(NDS)-0833, 2021). A site's number counts its element's sites in the structure's order.", "Spin–orbit coupling is left out, which can move the gradients at and beside Te. In our tests it moved some heavy elements' by next to nothing, and Bi's in Bi₂Se₃ by over half.", "The gradients are those of the magnetic state, whose order, uneven filling of the orbitals or slight distortion can give a site a gradient or an asymmetry that the structure's symmetry forbids. Where it makes a site's atoms differ, the largest is given. An NQR line leaves out the hyperfine field of that order, which would split it.", "The remaining notes are on the crystal's structure and ground state.", "r²SCAN can give a metal moments that are too large, or that the real one lacks, and can choose the wrong order."], "caution": "Some of these results are doubtful; see the notes after them.", "values": {"sites": {"La": {"Vzz_1e21_V_per_m2": 13.6, "asymmetry": 0.52, "isotope": "139La", "quadrupole_coupling_size_MHz": 67.7, "highest_NQR_line_MHz": 14.1}, "V1": {"Vzz_1e21_V_per_m2": 5.0, "asymmetry": 0.43, "Vzz_axis": "towards a neighbouring Te", "isotope": "51V", "quadrupole_coupling_size_MHz": 6.29, "highest_NQR_line_MHz": 1.32}, "V2": {"Vzz_1e21_V_per_m2": 6.32, "asymmetry": 0.05, "Vzz_axis": "at 86° to its shortest bond (to O)", "isotope": "51V", "quadrupole_coupling_size_MHz": 7.94, "highest_NQR_line_MHz": 1.7}, "O": {"Vzz_1e21_V_per_m2": 1.94, "asymmetry": 0.9, "isotope": "17O", "quadrupole_coupling_size_MHz": 1.2, "highest_NQR_line_MHz": 0.322}, "Te1": {"Vzz_1e21_V_per_m2": 4.82, "asymmetry": 0.93}, "Te2": {"Vzz_1e21_V_per_m2": 16.5, "asymmetry": 0.31}}}, "structure": {"cell": {"a": 12.17, "b": 4.11, "c": 9.229, "beta": 92.24}, "sites": [["La", "4i", 0.2178, 0, 0.3317], ["V", "2a", 0, 0, 0], ["V", "2d", 0, 0.5, 0.5], ["O", "4i", 0.3374, 0, 0.5503], ["Te", "4i", 0.0563, 0, 0.7029], ["Te", "4i", 0.357, 0, 0.9461]], "relaxed_in": "r²SCAN", "starting_structure": "a calculated one, made by putting other elements into a structure from the Materials Project or the Crystallography Open Database and relaxing it with the learned potential PET-OMat"}, "ground_state": {"method": "r²SCAN", "program": "dft", "energy_above_hull_meV_per_atom": 58, "magnetic_order": "ferromagnetic", "kind_of_order_is_decided_in_this_method": false}, "notes_on_the_results": {"notes": ["By Löwdin's projections, V1's d orbitals hold 3.83 electrons, and dxy + dx²−y² − (dxz + dyz)/2 − dz² is +0.23, with z along the axis of Vzz; V2's d orbitals hold 3.58 electrons, and dxy + dx²−y² − (dxz + dyz)/2 − dz² is +0.17, with z along the axis of Vzz. These counts move charge from anions to cations, so they compare only between sites with like neighbours, and to about 0.03 electron. A positive imbalance makes Vzz more positive, but uneven p orbitals, which aren't counted, often outweigh it.", "At La, O, Te1 and Te2, a coarser mesh of k-points may change the gradient by up to a quarter, or by 0.04 × 10²¹ V/m² where it is small.", "Where the asymmetry is near 1, Vzz's sign and axis say little.", "The remaining notes are on the crystal's structure and ground state.", "The magnetic order is undecided, since the lowest states are too close to rank with confidence."]}, "run_times": {"this_property": ["r²SCAN single point with electric field gradients, 2 runs (10 atoms, spin-polarised): 2.4 min (864 k-points) and 2.5 min (1,764 k-points) on 16 vCPUs (AMD EPYC).", "r²SCAN single point (10 atoms, 384 k-points, spin-polarised): 71 s on 16 vCPUs (AMD EPYC).", "Together these used 97 vCPU-minutes."]}}